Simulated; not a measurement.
{"formula": "Ba2VN3", "space_group": "Cmce", "property": "point defect", "of": {"defect": "interstitial V"}, "method": {"name": "r²SCAN supercell at one k-point, searched from several starting structures in PBEsol, relaxed in VASP, given its energies by single points in our DFT code, corrected for its size, and set against HSE06's band edges", "program": "VASP 6.6.1 for the supercells' structures, with our DFT code for their energies, our DFT code for the band edges and the permittivity, and pydefect 0.10.1 for the correction", "known_error": "This sort of defect wasn't checked systematically, but donors' levels deeper than 0.1 eV were 0.4 eV from measured ones on average, and anion vacancies' 0.6 eV; formation energies were 0.5 eV off for Schottky and Frenkel pairs, nearly all in halides, and a like calculation of neutral oxygen vacancies was 0.8 eV off. All those tests but the oxygen vacancies' had VASP's energies for the supercells, and not our DFT code's. The cells weren't relaxed again in our DFT code, which would usually change the energies only slightly. A capture's relaxation and emission peak are more sensitive to that."}, "notes": ["Charges from +5 to +1 were calculated, in a supercell of 72 atoms whose images lie 10.6 Å apart. There, at one mean-value k-point, away from Γ, VASP relaxed 27 defect structures with PBEsol, and then, with r²SCAN, the best at each charge that the defect held. A relaxation stops, often at its first step in the second functional, once it is predicted to gain under 4 meV more in the first or 8 meV in the second, and that gain is counted. One that runs out of steps may have up to 50 meV left. The size correction (after Kumagai and Oba) uses a static permittivity of 18 to 26 by axis.", "The remaining notes are on the crystal's structure and ground state.", "The gap in r²SCAN is typically 20 to 30% too narrow, by our tests."], "caution": "Some of these results are doubtful; see the notes after them.", "values": {"host_band_gap_eV": 2.4, "stable_charges": [5, 3, 2, 1], "further_charges_may_be_stable": true, "transition_levels": [{"charges": "+5/+3", "above_valence_band_eV": 0.94, "below_conduction_band_eV": 1.47}, {"charges": "+3/+2", "above_valence_band_eV": 1.31, "below_conduction_band_eV": 1.1}, {"charges": "+2/+1", "above_valence_band_eV": null, "below_conduction_band_eV": null}], "formation_energy_with_fermi_level_at_valence_band_top_eV": {"+5": -3.27, "+4": -2.19, "+3": -1.4, "+2": -0.09, "+1": null}, "formation_energy_with_fermi_level_in_mid_gap_eV": 2.21, "growth_for_these_energies": {"favours_the_defect": "most", "chemical_potentials_from_elements_at_0_K_eV": {"V": -0.41}, "in_equilibrium_with": ["elemental Ba", "solid V₂N from the Materials Project"]}, "opposite_growth": {"chemical_potentials_from_elements_at_0_K_eV": {"V": -3.93}, "in_equilibrium_with": ["N₂ gas at 1000 K and 1 bar", "solid Ba₁₂N₇ from our own calculations"], "adds_to_formation_energy_eV": 3.52}, "unpaired_electrons": {"+5": 0, "+3": null, "+2": 3}, "capture_of_a_carrier": {"charge_before": 2, "captures": "hole", "zero_phonon_line_eV": 1.31, "relaxation_energy_eV": 0.45, "mean_phonon_energy_meV": 71, "huang_rhys_factor": 6.4, "classical_barrier_to_nonradiative_capture_eV": 0.4, "emission_peak_if_radiative_eV": 0.86, "emission_width_at_300_K_eV": 0.45}}, "structure": {"cell": {"a": 5.885, "b": 11.576, "c": 12.998}, "sites": [["Ba", "8f", 0, 0.0558, 0.1456], ["Ba", "8f", 0, 0.1411, 0.5775], ["V", "8f", 0, 0.245, 0.3321], ["N", "8e", 0.25, 0.277, 0.25], ["N", "8f", 0, 0.0961, 0.3658], ["N", "8f", 0, 0.1665, 0.9426]], "relaxed_in": "r²SCAN", "starting_structure": "a calculated one from the Materials Project"}, "ground_state": {"method": "r²SCAN", "program": "our DFT code", "energy_above_hull_meV_per_atom": 0, "magnetic_order": "none"}, "notes_on_the_results": {"notes": ["Aligned by the mean electrostatic potential, HSE06's valence-band top lies 0.40 eV below r²SCAN's, and its conduction-band bottom 0.26 eV above r²SCAN's, whose gap is 1.75 eV with the supercell's settings. Unless it is said below, a deep level stays put while those edges move, so its depth changes by that edge's shift.", "The formation energies and levels are from single points in our DFT code with r²SCAN, at the same k-point, on the structures that VASP relaxed: the perfect cell's and the defect's at charges of +5, +4, +3, +2 and +1. The elements' energies are our DFT code's too, as the chemical potentials are. The structures, the spins, the orbitals that decide which states count, the band masses and the relaxation that follows a capture are VASP's. So are r²SCAN's own gap and band edges above.", "The level (+5/+3) takes more than one electron at once (negative U), and there the charge +4 lies 0.14 eV higher. The level (+2/+1) isn't given: a further electron may well be held like the one before it, but this method can't show how deeply. It isn't known whether the defect can turn negative.", "At a charge of +3, with two unpaired electrons and 78% of the atoms' spin on one V, it has 3 N at 1.85 to 2.06 Å, and 2 Ba atoms have moved 0.8 Å away from it. At a charge of +2, with three unpaired electrons and 71% of the atoms' spin on one V, it has 3 N at 1.92 to 2.09 Å, and 2 Ba atoms have moved 0.7 Å away from it. At a charge of +5, it has 4 N at 1.87 Å, and 2 N atoms have moved 0.9 Å towards it.", "From its element at 0 K, whatever else that would form, it costs 0.41 eV less.", "At a charge of +2 the defect can capture a hole from the valence-band top, which frees 1.31 eV. The atoms then move, by 2.0 amu^½ Å in mass-weighted distance, and give 0.45 eV to phonons, so the emission peaks at 0.86 eV. Of that relaxation, 0.16 eV is the correction for the cell's size, mostly for the ions' polarisation beyond it. The motion and its forces are only those within the cell. By the forces that set off that motion, the phonons' mean energy is 71 meV, and so the Huang–Rhys factor is 6.4. That makes the band 0.42 eV wide at half its height in the cold, and 0.45 eV at 300 K. The two states' parabolas cross 0.40 eV up, which is the classical barrier to capture without light. Any error in HSE06's gap passes into these energies. Stiff modes rule the phonons' mean energy, so the Huang–Rhys factor is a lower bound. This isn't the light of a transition within V's own d or f shells, which wasn't calculated. In our tests in GaN, this method's emission peaks were 0.15 to 0.9 eV too low.", "Where V has a partly filled d or f shell, its levels are less sure, since r²SCAN misplaces such a shell. The spin isn't settled, since with no unpaired electrons the charge of +3 lies only about 0.06 eV higher than with two. At a charge of +1 a state with two unpaired electrons lay lowest in PBEsol, but had some of its charge in a band. So the one that was kept, with no unpaired electrons, may be an excited state, and that charge more stable than it seems. At a charge of +5 the correction for the cell's size is 2.1 eV. It takes the charge as a point, and hasn't been tested here at so high a charge, so what rests on that state is less sure than usual.", "These further numbers aren't settled. By r²SCAN's own states, at +5, +4, +3, +2 and +1, (+2/+1) lies 0.15 eV inside the conduction band.", "Whether a charge more negative than +1 is stable isn't known, since that turns on an energy that this method can't give.", "These numbers aren't settled, and are only for information. With the Fermi level at the valence-band top, the formation energy came out at 2.23 eV or less at a charge of +1 and 4.62 eV or less at 0. A bound isn't a run's energy, but that of the next charge with a weakly bound carrier added.", "N₂ is taken as no richer than at 1000 K and 1 bar, and all else is at 0 K. With the Fermi level less than 0.65 eV above the valence-band top its energy is below zero, so it would form until it had pushed the Fermi level back.", "The size correction reaches 2.1 eV, so the energy at a charge of +5 is less sure. Only its likeliest places were calculated, so a lower one may have been missed. Only the nearest neighbours are listed, so longer bonds may be left out. HSE06 often makes so wide a gap too narrow, by a few tenths of an eV or, in the widest, by over 2 eV, so levels may lie further from one edge or both than is given, and one just inside the true gap may be missed. The edges' error also passes into the formation energies of charged states, and of those with a shallow or localised carrier.", "The remaining notes are on the crystal's structure and ground state.", "Learned potentials relaxed some other structures of this formula and put them higher, and DFT didn't calculate them, so one may still be lower."]}, "run_times": {"this_property": ["Our DFT code, r²SCAN single point (24 atoms, 24 k-points): 13 s on 4 vCPUs (AMD EPYC).", "Our DFT code, HSE06 single point with band energies (24 atoms, 24 k-points, bands at 1 k-point): 3.1 min on 16 vCPUs (AMD EPYC).", "Our DFT code, r²SCAN single point with band energies (24 atoms, 75 k-points, bands at 4 k-points): 8 s on 16 vCPUs (AMD EPYC).", "Our DFT code, r²SCAN DFPT Γ-point phonons, permittivity and Born charges with their ground state (24 atoms, 48 k-points, further k-points of its own for the field's response): 1.9 min on 16 vCPUs (AMD EPYC).", "pydefect, finite-size charge corrections, 37 runs: 2 to 4 s each on 4 vCPUs, summing to 82 s.", "Our DFT code, r²SCAN single point, 6 runs (1 k-point): from 27 s (72 atoms) to 2.5 min (73 atoms, spin-polarised, charged cell) on 4 vCPUs (Intel Xeon), summing to 8.2 min.", "Its runs, timed or not, include those on the perfect crystal, and any on an element, but not those behind its hull of competing phases."]}}